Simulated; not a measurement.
{"formula": "CaPd3In6", "space_group": "P2_1/m", "property": "plasma frequency and Fermi velocity", "method": {"name": "r²SCAN", "program": "The DFT code and BoltzTraP2 26.3.1", "known_error": "In our tests on 28 metals, its plasma frequencies missed the measured ones by 13% in the median and were mostly too high, most of all in the magnets Fe and FeSn, at 1.7 and 2.6 times the measured."}, "notes": ["BoltzTraP2 interpolated the bands from 2654 irreducible k-points. The sums over the Fermi surface are at 300 K, without spin–orbit coupling. The plasma frequency is Drude's, unscreened. All electrons are taken to have one mean free path λ, which isn't calculated. Correlations that make electrons heavier are left out."], "structure": {"cell": {"a": 9.258, "b": 4.478, "c": 10.55, "beta": 93.46}, "sites": [["Ca", "2e", 0.1071, 0.25, 0.2508], ["Pd", "2e", 0.1129, 0.25, 0.671], ["Pd", "2e", 0.5008, 0.25, 0.3362], ["Pd", "2e", 0.7645, 0.25, 0.9576], ["In", "2e", 0.0846, 0.25, 0.93], ["In", "2e", 0.3606, 0.25, 0.5511], ["In", "2e", 0.4231, 0.25, 0.0761], ["In", "2e", 0.6512, 0.25, 0.7091], ["In", "2e", 0.7454, 0.25, 0.2156], ["In", "2e", 0.8777, 0.25, 0.4992]], "relaxed_in": "r²SCAN", "starting_structure": "a calculated one from the Alexandria database"}, "values": {"plasma_frequency_eV": 4.3, "rms_fermi_velocity_1e5_m_per_s": 6.44, "resistivity_times_mean_free_path_1e-16_ohm_m2": 18.3, "lowest_plasma_frequency_eV": 3.49, "highest_plasma_frequency_eV": 5.31, "resistivity_times_mean_free_path_along_best_axis_1e-16_ohm_m2": 12.7, "resistivity_times_mean_free_path_along_worst_axis_1e-16_ohm_m2": 26.7}, "ground_state": {"method": "r²SCAN", "program": "dft", "energy_above_hull_meV_per_atom": 71, "magnetic_order": "none"}, "notes_on_the_results": {"notes": ["The plasma frequency is 5.31 eV along b, 3.89 at 7° from [10−1] and 3.49 along [101], with a root mean square of 4.30. On their own k-mesh, these sums have 0.37 states per eV and atom at the Fermi level.", "The resistivity times λ is 12.7 × 10⁻¹⁶ Ω m² along b, 20.8 at 17° from [10−1] and 26.7 at 10° from [101], with a harmonic mean of 18.3."]}, "run_times": {"this_property": ["r²SCAN single point with band energies, 13 runs (20 atoms, 108 k-points): from 21 s (bands at 56 k-points) to 2.9 min (bands at 140 k-points) on 16 vCPUs, summing to 23 min.", "BoltzTraP2, band interpolation and Boltzmann transport, 5 runs (20 atoms): from 4 s (12 bands, 56 irreducible k-points) to 35 s (13 bands, 2,654 irreducible k-points) on 4 vCPUs (Intel Xeon), summing to 60 s.", "Together these used 6.1 vCPU-hours."]}}